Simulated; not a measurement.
{"formula": "Ag2TeO4", "space_group": "Pbam", "property": "relaxed structure and formation energy", "method": {"name": "r²SCAN", "program": "our DFT code", "known_error": "On oxides and halides in our tests, it missed measured formation enthalpies by 0.07 eV per atom and volumes by 1% on average. Its competing phases and elements may have used any of our builds. Put on one zero, their energies agreed within 0.13 meV per atom in nine of ten, but about one magnetic run in fifty ended in another state."}, "notes": ["A learned potential took the relaxation's first steps, and DFT finished it. No distortion of lower symmetry was looked for, except any that an order of spins or orbitals brings, so the crystal may be unstable against one.", "The values with spin–orbit coupling rest on a further run, with no atom moved. All the others leave it out. In our tests on six compounds, our DFT code and VASP differed by 0.01 eV per atom on average in the coupling's effect on the formation energy.", "The hull is built from a list of measured and predicted phases of these elements, in the same method. Most of those were relaxed by a learned potential and then loosely by DFT, which in a few left the potential's cell as it was.", "In our tests the cohesive energies of 22 transition metals missed by 0.4 eV per atom on average, and a compound carries its elements' errors in proportion.", "A label such as O1 counts that element's sites, in the structure's order.", "The formation energy is relative to fcc Ag, trigonal Te and O₂ molecules.", "r²SCAN puts Cu's and Ag's filled d levels too high, so such a compound's gap is typically 0.8 to 1.5 eV too narrow, and can close."], "caution": "Some of these results are doubtful; see the notes after them.", "values": {"formation_energy_eV_per_atom": -0.635, "energy_above_hull_meV_per_atom": 44, "cohesive_energy_eV_per_atom": 3.4, "band_gap_eV": 0.0, "states_at_fermi_level_per_eV_per_atom": 0.03, "unenhanced_sommerfeld_coefficient_mJ_per_K2_per_mol_of_atoms": 0.08, "density_g_per_cm3": 7.17, "volume_Å3_per_atom": 13.47, "magnetic_order": "none", "formation_energy_with_spin_orbit_eV_per_atom": -0.623, "band_gap_with_spin_orbit_eV": 0.0, "states_at_fermi_level_with_spin_orbit_per_eV_per_atom": 0.03, "dimensions_of_bonding": 3, "is_polar": false, "nearest_neighbours_Å": {"Te–O": 1.87, "Ag–O": 2.41}, "neighbours": {"Ag": "7 O (5 at 2.41 to 2.46 and 2 at 2.81 to 3.12 Å) and 4 Ag (2 at 3.08 and 2 at 3.15 Å)", "Te": "6 O (2 at 1.87 and 4 at 2.02 Å) [TeO₆ octahedron, angles 81 to 99°]", "O1": "2 Te at 2.02 Å (99° apart) and 2 Ag at 2.41 and 2.81 Å", "O2": "1 Te at 1.87 Å and 4 Ag (2 at 2.45 and 2 at 2.46 Å)"}, "lowest_mixture_of_other_formulas": [{"formula": "Ag2Te2O7", "space_group": "Imma", "share_of_atoms": 0.629, "formation_energy_eV_per_atom": -0.772, "structure_is_from": "the Materials Project"}, {"formula": "Ag6TeO6", "space_group": "R-3", "share_of_atoms": 0.371, "formation_energy_eV_per_atom": -0.48, "structure_is_by_analogy": true}], "energy_above_that_mixture_meV_per_atom": 28}, "structure": {"cell": {"a": 5.646, "b": 10.852, "c": 3.078}, "sites": [["Ag", "4g", 0.0434, 0.3149, 0], ["Te", "2b", 0, 0, 0.5], ["O", "4g", 0.2178, 0.0418, 0], ["O", "4h", 0.119, 0.839, 0.5]], "relaxed_in": "r²SCAN", "before_relaxation": {"source": "a calculated one from the Alexandria database", "space_group": "Pbam", "cell": {"a": 5.738, "b": 10.993, "c": 3.129}, "sites": [["Ag", "4g", 0.0428, 0.3128, 0], ["Te", "2b", 0, 0, 0.5], ["O", "4g", 0.2161, 0.0445, 0], ["O", "4h", 0.1268, 0.839, 0.5]]}}, "notes_on_the_results": {"notes": ["The states at the Fermi level are averaged over about 0.1 eV. Its bands overlap so little that this average may be what gives it most of them, so they and the Sommerfeld coefficient are only rough.", "Through its 7 O, Ag shares faces with 2 Ag, edges with 3 Ag and 4 Te, and corners with 6 Ag and 2 Te. Through its 6 O, Te shares edges with 8 Ag and 2 Te, and corners with 4 Ag.", "The crystal lies 44 meV per atom above another structure of this formula, one from the Materials Project in space group C2/c. That structure has a formation energy of −0.679 eV per atom and 13.7 Å³ per atom, and is listed with 42 atoms in its primitive cell. On its own mesh of k-points, that structure's gap is 0.3 eV in r²SCAN (a full calculation, which looks between those k-points, may find it up to 1 eV narrower, or closed). The Materials Project or the COD lists a sample in that space group.", "No lower state came from starting with parallel or opposed spins.", "Any gap is under 0.05 eV, as the valence and conduction bands touch or nearly do.", "With spin–orbit coupling any gap is at most 0.01 eV."]}, "run_times": {"relaxation_and_ground_state": ["The learned potential PET-MAD, first guess at the structure, which DFT may not use (14 atoms): 13 s on 4 vCPUs (AMD EPYC).", "Our DFT code, r²SCAN single point, 7 runs (14 atoms): from 11 s (96 k-points, light settings) to 23 s (96 k-points, spin-polarised, light settings) on 4 vCPUs (AMD EPYC), summing to 2.0 min.", "Our DFT code, r²SCAN single point, 3 runs: from 8 s (28 atoms, 48 k-points, spin-polarised, light settings) to 9 s (14 atoms, 504 k-points) on 16 vCPUs (AMD EPYC), summing to 25 s.", "Our DFT code, r²SCAN relaxation (14 atoms, 216 k-points, 8 steps): 15 s on 16 vCPUs (AMD EPYC).", "Our DFT code, r²SCAN single point with band energies, 2 runs (14 atoms, 240 k-points): 12 s (bands at 228 k-points) and 16 s (bands at 673 k-points) on 16 vCPUs (AMD EPYC).", "Our DFT code, r²SCAN single point with band energies, 2 runs (14 atoms, 240 k-points): 20 s (bands at 26 k-points) and 21 s (bands at 7 k-points) on 4 vCPUs (AMD EPYC).", "Our DFT code, r²SCAN single point with density of states (14 atoms, 120 k-points, 960-point k-mesh for the density of states): 14 s on 16 vCPUs (AMD EPYC).", "Our DFT code, r²SCAN+SOC single point with density of states (14 atoms, 120 k-points, 960-point k-mesh for the density of states): 2.8 min on 16 vCPUs (AMD EPYC).", "Our DFT code, r²SCAN+SOC single point with band energies (14 atoms, 120 k-points, bands at 14 k-points): 15 s on 16 vCPUs (AMD EPYC).", "Together these used 83 vCPU-minutes."]}}